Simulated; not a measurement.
{"material": "Fm-3m NbC(100) on Fm-3m ZrN(100)", "family": "joints between two conductors", "design": {"substrate": "ZrN", "film": "NbC", "fit": 1}, "method": "One abrupt interface between two stoichiometric slabs in vacuum, at 0 K, with the film strained to the substrate. Indices are on the axes of each space group's standard setting. Each crystal was relaxed beforehand in r²SCAN+rVV10 in VASP. The learned potential PET-MAD ranked its faces and endings, and with D3 chose the arrangement, and but for magnetic metals and some other magnets set the film's thinning and inner displacements and each slab's far face, which DFT holds as they are. r²SCAN+rVV10 in our DFT code (PAW, 480 eV, dipole correction) relaxed up to 6 Å on each side of the interface, and the same atoms of each slab alone, for up to three pairs of endings. The values are those of the pair with the highest work of separation less the cost of its two cuts, which is the potential's less what the bare slabs gain in DFT.", "check_against_measurements": {"summary": "The works were compared with published values for 30 pairs. The 6 pairs of solid elements, whose values rest on estimated surface energies, were 0.27 J/m² off (root mean square), but the 24 of a metal on a carbide, nitride or boride, mostly measured as liquid drops and then raised by 28% (the median by which the solid metals' calculated surface energies exceed their liquids' measured surface tensions), were 1.3 J/m² too high on average, and their differences hardly beat predicting none (1.15 against 1.26 J/m²). The work functions of 41 faces, nearly all of elements, were 0.31 eV off, and 0.11 eV too low on average. Works between other compounds, and the distance, are unchecked. About a fifth of the library was added after this comparison: most of its magnets, ordered alloys and semimetals, every crystal of over 24 atoms, and those with Pr, Nd or a noble gas.", "properties": {"work of separation": {"bar": "missed, with an error in a change of 1.18 J/m², against a bar of 0.45 and 1.44 for predicting no change", "least_change_taken_as_resolved": "1.45 J/m²"}, "contact potential": {"bar": "missed, with an error in a change of 0.41 eV, against a bar of 0.30 and 0.82 for predicting no change", "least_change_taken_as_resolved": "0.45 eV"}}}, "warnings": ["Nothing tests how far the two crystals would react in time, or whether this interface could be grown. Other faces, endings or oxygen contents can give very different values."], "substrate": {"formula": "ZrN", "space_group": "Fm-3m", "lattice_lengths_A": [4.58, 4.58, 4.58], "face": "(100)", "cells_in_the_ending": 1, "outer_planes_before_relaxing": "ZrN, ZrN at 2.3 Å", "on_the_relaxed_bare_face": "each element's outermost atom lies at a depth of 0.0 Å for N and 0.2 Å for Zr", "bare_work_function_eV": 2.18}, "film": {"formula": "NbC", "space_group": "Fm-3m", "lattice_lengths_A": [4.475, 4.475, 4.475], "face": "(100)", "cells_in_the_ending": 1, "outer_planes_before_relaxing": "NbC, NbC at 2.2 Å", "on_the_relaxed_bare_face": "each element's outermost atom lies at a depth of 0.0 Å for C and 0.2 Å for Nb", "note": "The lattice lengths are the unstrained crystal's, and the bare levels the strained film's.", "bare_work_function_eV": 3.78}, "fit": "1 cell of NbC(100) on 1 of ZrN(100), with [01-1] along [011], in 10.5 Å² and 24 atoms; the film is strained by +2.4% and +2.4% in the plane and −0.6% along its normal", "values": {"work_of_separation_J_per_m2": 3.75, "shortest_distance_across_A": 2.23, "contact_potential_eV": 1.6}, "standard_errors": {}, "definitions": {"work_of_separation_J_per_m2": "The energy to part the interface into two relaxed slabs, with the film still strained.", "shortest_distance_across_A": "The shortest distance between an atom of the substrate and one of the film.", "contact_potential_eV": "The film's work function less the substrate's, on the bare faces that join."}, "search": ["the learned potential PET-MAD, with D3's dispersion, relaxed 32 placings, and has a work of separation of 3.59 J/m² for this one", "ZrN ends, before relaxing and in one cell of its face, in ZrN, ZrN at 2.3 Å", "NbC ends, before relaxing and in one cell of its face, in NbC, NbC at 2.2 Å"], "other_endings": [], "bonding": "shortest distance across 2.23 Å (C–Zr, the film's atom first); contacts within 1.17 times their covalent radii and 0.7 Å of both atoms' shortest: C–Zr 9.5 per nm² at 2.23 Å, Nb–N 9.5 per nm² at 2.37 Å", "structure": {"cell_A": [[3.239, 0.0, 0.0], [0.0, 3.239, 0.0], [0.0, 0.0, 38.4]], "symbols": "Zr N Zr N Zr N Zr N Zr N Zr N Nb C Nb C Nb C Nb C Nb C Nb C", "substrate_atoms": 12, "positions_from_the_learned_potential_A": [[1.62, 1.62, 6.9], [0.0, 0.0, 6.7], [3.24, 3.24, 9.08], [1.62, 1.62, 9.05], [1.62, 1.62, 11.36], [3.24, -0.0, 11.36], [0.0, 0.0, 13.65], [1.62, 1.62, 13.65], [1.62, 1.62, 15.92], [0.0, 0.0, 15.97], [3.24, 0.0, 18.31], [1.62, 1.62, 18.23], [3.24, 3.23, 31.51], [1.62, 1.61, 31.7], [1.62, 1.61, 29.4], [3.24, 3.23, 29.46], [3.23, 3.23, 27.21], [1.61, 1.61, 27.21], [1.62, 1.62, 24.99], [3.23, 3.23, 24.98], [3.24, 3.23, 22.72], [1.61, 1.61, 22.77], [1.62, 1.62, 20.58], [3.24, 3.24, 20.55]], "relaxed_positions_A": [[1.62, 1.62, 6.9], [0.0, 0.0, 6.7], [3.24, 3.24, 9.08], [1.62, 1.62, 9.05], [1.62, 1.62, 11.36], [3.24, 0.0, 11.36], [0.0, 0.0, 13.65], [1.62, 1.62, 13.65], [1.62, 1.62, 15.91], [-0.0, -0.0, 15.96], [3.24, -0.0, 18.28], [1.62, 1.62, 18.22], [3.24, 3.24, 31.44], [1.62, 1.62, 31.64], [1.62, 1.62, 29.34], [3.24, 3.24, 29.4], [3.24, 3.24, 27.15], [1.62, 1.62, 27.15], [1.62, 1.62, 24.91], [3.24, 3.24, 24.96], [3.24, 3.24, 22.72], [1.62, 1.62, 22.74], [1.62, 1.62, 20.59], [3.24, 3.24, 20.51]], "largest_force_eV_per_A": 0.015}, "run_times": ["structure search with the learned potential PET-MAD and D3 (24 atoms): 64 s on 16 vCPUs (Intel Xeon).", "r²SCAN+rVV10 relaxation of a slab in our DFT code, 3 runs (12 to 24 atoms): 29 to 61 s each on 16 vCPUs (AMD EPYC).", "r²SCAN+rVV10 single point of a slab in our DFT code, 3 runs (12 to 24 atoms): 8 to 22 s each on 16 vCPUs (AMD EPYC)."]}